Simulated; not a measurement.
{"molecule": "La(SMe)3", "what": "How tris(methanethiolato)lanthanum ionises, takes up an electron and breaks into ions, in the gas", "formula": "C3H9LaS3", "ligands": {"SMe": "methanethiolato"}, "about": "Each species is calculated as one molecule in vacuum, in its lowest form found. Molecules are chosen to fill series, and some have never been made.", "note": "La(SMe)3 has 3 further La–H contacts at a bonding distance (2.71 Å).", "series": ["The ions of M(SMe)3, in the gas", "The ions of LaX3, in the gas", "The ions of LaCl₃₋ₙ(SMe)ₙ, in the gas", "Ions by the loss of SMe from M(SMe)3, in the gas", "Ions by the loss of X from LaX3, in the gas"], "method": {"program": "PySCF 2.15.1, with density fitting. Our own code converges most of its orbitals, by direct minimisation, moves the atoms, and does some of its sums in a faster order.", "structures": "Relaxed in ωB97X-D3(BJ) and def2-TZVP (def2-SVP on C and H past 12 atoms), with core potentials beyond Kr, and with diffuse s and p functions for an anion. Differences of its forces gave the harmonic vibrations. Hirshfeld's charges and spins rest on spherical, spin-restricted Hartree–Fock atoms in their ground configurations, with fractional fillings.", "search": "A neutral's shapes, conformers and spins were searched with the learned potential OrbMol-v2, and then with DFT. Each ion was relaxed in its likely spins, first in def2-SVP, from the neutral's structure, from forms that the potential proposed and, with up to 8 atoms, from stretched and bent ones. SMe⁺ also started with a hydrogen moved on to the radical's N, O or S. An ion is given in the lowest form that any start reached, even if its bonds changed. Other isomers weren't searched for, and may lie lower. For La(SMe)3⁺ and La(SMe)2⁻, a low form with other bonds that the search had passed over was then tried in ωB97M-V. Whatever its spin, such a further form is given only if, with the shared terms, it's over 0.05 eV below the first in ωB97M-V, and below it in another functional too.", "energies": "Differences of single points on those structures, with all electrons and scalar relativity (X2C), in x2c-TZVPPall with diffuse s, p and d functions (on H, x2c-TZVPall with a diffuse s). Each electronic state is the lowest found in ωB97X-D3(BJ), and the other methods start from it. Open shells are unrestricted, and so is a singlet where that was found to lower it. The main method is ωB97M-V, whose VV10 term is added after convergence, and B2GP-PLYP is a double hybrid. Each species has the spin that is lowest in ωB97M-V, unless all three other functionals put another lower. PBE0, and r²SCAN more so, tend to spread a hole or an extra electron too widely, which makes such ions too stable. An anion counts only if it holds its electron, in ωB97M-V and at its own structure, since the energy of one that doesn't depends on the basis.", "CCSD(T)": "On BHandHLYP's determinant of the same state, in x2c-QZVPPall with diffuse s to f functions (on H, x2c-TZVPPall with diffuse s and p). The empty orbitals are cut to the natural ones with fillings over about 10⁻⁴, and MP2 adds the rest. The valence is correlated, with the outer core of groups 1 to 12 and the filled d shell of groups 13 and 14. It isn't extrapolated to a complete basis.", "shared_terms": "Every method's value includes the same spin–orbit shift, from two-component X2C with Boettger's screening, in a split-valence basis, with 30% exact and 70% non-collinear Slater exchange, whose spin part is scaled where a transition metal's spin would otherwise change. In tests that scaling itself lowered a state by up to 0.14 eV (2% of an ionisation energy), and which states had it isn't recorded. The shift can also miss much of a degenerate level's lowering, which matters most in small radicals of heavy metals. Adiabatic values and thresholds are for 0 K, with the same unscaled zero-point energies. Vertical ones have none. An affinity is positive where the anion lies below the neutral.", "neutrals_whose_search_was_refined_in_PBE0-D3(BJ)_in_dft": ["La(SMe)3", "La(SMe)2", "SMe"]}, "checks_against_measurements": ["On 24 measured vertical ionisation energies of transition metals' compounds (d⁰ and d¹⁰ halides and oxides, metallocenes and two carbonyls), ωB97M-V is off by a mean of 0.22 eV (2.3%), which passes the limit of 5% that was set beforehand, as do its trends. It had no case like this one, so this counts as unchecked.", "On 23 measured adiabatic ionisation energies of transition metals' compounds (small oxides, carbonyls, Cp compounds and three monofluorides), ωB97M-V is off by a mean of 0.22 eV (2.9%), which passes the limit of 5% that was set beforehand, as do its trends. It had no case like this one, so this counts as unchecked.", "On 36 measured adiabatic electron affinities of transition metals' compounds (mostly oxides and carbonyls, with only two halides), ωB97M-V is off by a mean of 0.20 eV (9.8%), which passes the limit of 12% that was set beforehand, as do its trends. It had no case like this one, so this counts as unchecked.", "On 14 measured vertical detachment energies (two thirds of them of metal halides' closed-shell anions), ωB97M-V is off by a mean of 0.13 eV (2.7%), but that is too few to judge. It gave no value for 1 more. Its mean signed error is -2.0%, and its largest is 0.22 eV. Its differences between related molecules are 17% off, and 5 of the 5 that are clearly not zero have the right sign. The other methods' mean errors are PBE0-D3(BJ) 11.1% on 14, r²SCAN-D4 15.0% on 14, B2GP-PLYP-D3(BJ) 5.4% on 14, CCSD(T) 1.2% on 14.", "On 16 measured thresholds of dissociative ionisation (of halomethanes, three hydrides and three carbonyls), ωB97M-V is off by a mean of 0.25 eV (2.1%), which passes the limit of 3% that was set beforehand, as do its trends. It had no case like this one, so this counts as unchecked.", "Vertical affinities and the other thresholds have no check of their own."], "check_of_the_search": "120 of these molecules, of up to 25 atoms, were drawn at random and calculated again from other starts, with twice the search. Of 63 main-group ones, 59 kept their ionisation energies and adiabatic affinity within 0.05 eV (about 0.5% of an ionisation energy), and in 1 a value changed by over 0.2 eV or only one search found the ion. Of 57 with a transition metal, 54 kept their ionisation energies and adiabatic affinity within 0.05 eV (about 0.5% of an ionisation energy), and in none a value changed by over 0.2 eV or only one search found the ion.", "check_in_a_second_code": "Psi4 1.11 repeated ωB97M-V's single points for 56 small molecules drawn at random, from its own first guess and with no search for the electronic state. Of 99 adiabatic ionisation energies and affinities, 88 agree within 0.02 eV (about 0.2% of an ionisation energy, or 1% of an affinity), and 9 differ by over 0.1 eV. In 8 of those Psi4's total energies are the higher, as they would be if it stopped in a higher state. The median difference is 0.3 meV. ", "ionisation": {"vertical_ionisation_energy": {"eV": {"ωB97M-V": 8.65, "PBE0-D3(BJ)": 8.06, "r²SCAN-D4": 7.78, "B2GP-PLYP-D3(BJ)": 8.57, "CCSD(T)": 8.55}, "agreement": "They agree on its sign, and span 0.87 eV (10% of ωB97M-V's).", "of_which_eV": {"spin–orbit": 0.0}}, "adiabatic_ionisation_energy": {"eV": {"ωB97M-V": 7.73, "PBE0-D3(BJ)": 7.51, "r²SCAN-D4": 7.45, "B2GP-PLYP-D3(BJ)": 7.62, "CCSD(T)": 7.76}, "agreement": "They agree on its sign, and span 0.31 eV (4% of ωB97M-V's).", "of_which_eV": {"zero-point": 0.0, "spin–orbit": 0.0}}, "the_ion's_relaxation_from_the_neutral's_structure_in_ωB97M-V_eV": -0.92, "the_orbital_that_is_emptied_in_ωB97M-V": {"percent_on": {"S 3p": 87, "H 1s": 6, "La 5d": 4}, "rms_radius_Å": 2.1, "without_that_electron_it_is_a": "doublet"}}, "attachment": {"vertical_electron_affinity": {"eV": {"ωB97M-V": 0.75, "PBE0-D3(BJ)": 0.85, "r²SCAN-D4": 0.9, "B2GP-PLYP-D3(BJ)": 0.87, "CCSD(T)": 0.93}, "agreement": "They agree on its sign, and span 0.18 eV (24% of ωB97M-V's).", "of_which_eV": {"spin–orbit": 0.0}}, "adiabatic_electron_affinity": {"eV": {"ωB97M-V": 0.86, "PBE0-D3(BJ)": 0.93, "r²SCAN-D4": 0.97, "B2GP-PLYP-D3(BJ)": 0.96, "CCSD(T)": 1.04}, "agreement": "They agree on its sign, and span 0.18 eV (21% of ωB97M-V's).", "of_which_eV": {"zero-point": 0.03, "spin–orbit": 0.0}}, "anion's_vertical_detachment_energy": {"eV": {"ωB97M-V": 0.92, "PBE0-D3(BJ)": 1.01, "r²SCAN-D4": 1.02, "B2GP-PLYP-D3(BJ)": 1.01, "CCSD(T)": 1.09}, "agreement": "They agree on its sign, and span 0.17 eV (18% of ωB97M-V's).", "of_which_eV": {"spin–orbit": 0.0}}, "the_ion's_relaxation_from_the_neutral's_structure_in_ωB97M-V_eV": -0.09, "the_extra_electron's_orbital_in_the_relaxed_anion_in_ωB97M-V": {"percent_on": {"La 5d": 46, "La 6s": 38, "beyond the free atoms' filled and partly filled shells": 13}, "rms_radius_Å": 2.5, "without_that_electron_it_is_a": "singlet"}}, "breaking": {"a_threshold_is": "The least energy that an electron has to bring, for two parts at rest in their lowest forms. An ion can appear later than that, since no barrier or rate of breaking is calculated, and attachment happens only at the molecule's resonances, which aren't calculated either. A negative threshold means that the step gives out energy. To break a bond into neutrals or an ion pair, an electron usually has to excite the molecule first, which can take several eV more than the energy given. Only the breaks that are listed were calculated, and another, such as one within a ligand or the loss of H2 or HX, may need less.", "breaks": [{"parts": [{"species": "La(SMe)2", "name": "bis(methanethiolato)lanthanum", "spins": {"La(SMe)2": "doublet", "La(SMe)2⁺": "singlet", "La(SMe)2⁻": "singlet"}, "in_ωB97M-V_eV": {"adiabatic ionisation energy": 5.17, "adiabatic electron affinity": 1.02}, "notes": ["La(SMe)2 has 2 further La–H contacts at a bonding distance (2.55, 2.65 Å)."]}, {"species": "SMe", "name": "methanethiyl radical", "spins": {"SMe": "doublet", "SMe⁺": "singlet", "SMe⁻": "singlet"}, "in_ωB97M-V_eV": {"adiabatic ionisation energy, to SMe⁺ (rearranged)": 7.86, "adiabatic electron affinity": 1.8}, "notes": ["SMe⁺ has 1 stretched or broken C–H bond (2.25 Å) and 1 new S–H contact at a bonding distance (1.35 Å).", "In the search's def2-SVP, the lowest form with the neutral's bonds is a triplet 1.2 eV higher, which may not be a minimum."]}], "thresholds": [{"bond dissociation energy at 0 K": "La(SMe)3 → La(SMe)2 + SMe", "eV": {"ωB97M-V": 3.9, "PBE0-D3(BJ)": 3.8, "r²SCAN-D4": 3.73, "B2GP-PLYP-D3(BJ)": 3.9, "CCSD(T)": 3.84}, "agreement": "They agree on its sign, and span 0.17 eV (4% of ωB97M-V's).", "of_which_eV": {"zero-point": -0.1, "spin–orbit": -0.01}}, {"dissociative ionisation": "e⁻ + La(SMe)3 → La(SMe)2⁺ + SMe + 2 e⁻", "eV": {"ωB97M-V": 9.07, "PBE0-D3(BJ)": 9.02, "r²SCAN-D4": 8.96, "B2GP-PLYP-D3(BJ)": 9.13, "CCSD(T)": 9.11}, "agreement": "They agree on its sign, and span 0.17 eV (2% of ωB97M-V's).", "of_which_eV": {"zero-point": -0.08, "spin–orbit": -0.01}, "dissociation_energy_of_La(SMe)3⁺_into_these_in_ωB97M-V_eV": 1.34}, {"dissociative ionisation": "e⁻ + La(SMe)3 → La(SMe)2 + SMe⁺ (rearranged) + 2 e⁻", "eV": {"ωB97M-V": 11.76, "PBE0-D3(BJ)": 11.8, "r²SCAN-D4": 11.71, "B2GP-PLYP-D3(BJ)": 11.8, "CCSD(T)": 11.71}, "agreement": "They agree on its sign, and span 0.09 eV (1% of ωB97M-V's).", "of_which_eV": {"zero-point": -0.11, "spin–orbit": 0.0}, "dissociation_energy_of_La(SMe)3⁺_into_these_in_ωB97M-V_eV": 4.03}, {"dissociative attachment": "e⁻ + La(SMe)3 → La(SMe)2⁻ + SMe", "eV": {"ωB97M-V": 2.88, "PBE0-D3(BJ)": 2.83, "r²SCAN-D4": 2.76, "B2GP-PLYP-D3(BJ)": 2.9, "CCSD(T)": 2.64}, "agreement": "They agree on its sign, and span 0.26 eV (9% of ωB97M-V's).", "of_which_eV": {"zero-point": -0.12, "spin–orbit": -0.02}, "dissociation_energy_of_La(SMe)3⁻_into_these_in_ωB97M-V_eV": 3.74}, {"dissociative attachment": "e⁻ + La(SMe)3 → La(SMe)2 + SMe⁻", "eV": {"ωB97M-V": 2.11, "PBE0-D3(BJ)": 2.1, "r²SCAN-D4": 2.03, "B2GP-PLYP-D3(BJ)": 2.17, "CCSD(T)": 2.03}, "agreement": "They agree on its sign, and span 0.14 eV (7% of ωB97M-V's).", "of_which_eV": {"zero-point": -0.09, "spin–orbit": 0.0}, "dissociation_energy_of_La(SMe)3⁻_into_these_in_ωB97M-V_eV": 2.97}, {"ion pair": "e⁻ + La(SMe)3 → La(SMe)2⁺ + SMe⁻ + e⁻", "eV": {"ωB97M-V": 7.28, "PBE0-D3(BJ)": 7.32, "r²SCAN-D4": 7.26, "B2GP-PLYP-D3(BJ)": 7.41, "CCSD(T)": 7.3}, "agreement": "They agree on its sign, and span 0.15 eV (2% of ωB97M-V's).", "of_which_eV": {"zero-point": -0.07, "spin–orbit": 0.0}}]}], "notes": ["In ωB97M-V the lowest dissociative ionisation here is e⁻ + La(SMe)3 → La(SMe)2⁺ + SMe + 2 e⁻, at 9.07 eV. It's the lowest in the other methods too.", "In ωB97M-V the lowest dissociative attachment here is e⁻ + La(SMe)3 → La(SMe)2 + SMe⁻, at 2.11 eV. It's the lowest in the other methods too."]}, "structures": [{"species": "La(SMe)3", "spin": "singlet", "in_ωB97X-D3(BJ)": {"parts": [{"part": "La", "count": 1, "Hirshfeld_charge_e": 0.74}, {"part": "SMe", "count": 3, "distances_Å": {"La–S": 2.666}, "Hirshfeld_charge_e": -0.25}], "angles_degrees": {"S–La–S": [120]}, "zero_point_energy_eV": 3.185, "atoms_Å": "La 0.000 0.000 0.000; C -1.847 -0.122 2.555; S -0.032 -0.137 2.662; H -2.240 -0.063 1.516; H -2.264 -1.038 2.995; H -2.255 0.745 3.092; C -1.295 0.162 -2.873; S -2.294 0.080 -1.356; H -0.198 0.156 -2.695; H -1.511 -0.699 -3.521; H -1.517 1.084 -3.427; C 3.140 -0.054 0.315; S 2.323 0.039 -1.307; H 2.437 -0.089 1.176; H 3.781 0.824 0.471; H 3.759 -0.959 0.381"}}, {"species": "La(SMe)3⁺", "spin": "doublet", "⟨S²⟩_in_ωB97M-V": 0.76, "starts_relaxed": {"by the learned potential": 28, "by DFT": 3}, "in_ωB97X-D3(BJ)": {"parts": [{"part": "La", "count": 1, "Hirshfeld_charge_e": 0.91, "Hirshfeld_spin": 0.01}, {"part": "SMe", "count": 1, "distances_Å": {"La–S": 2.736}, "Hirshfeld_charge_e": 0.07, "Hirshfeld_spin": 0.54}, {"part": "SMe", "count": 1, "distances_Å": {"La–S": 2.584}, "Hirshfeld_charge_e": -0.07, "Hirshfeld_spin": 0.0}, {"part": "SMe", "count": 1, "distances_Å": {"La–S": 2.685}, "Hirshfeld_charge_e": 0.09, "Hirshfeld_spin": 0.45}], "angles_degrees": {"S–La–S": [62, 102, 109]}, "zero_point_energy_eV": 3.187, "atoms_Å": "La 0.000 0.000 0.000; C -1.431 -2.139 2.511; S 0.075 -1.136 2.488; H -1.904 -2.202 1.522; H -1.170 -3.147 2.858; H -2.127 -1.682 3.228; C -2.887 0.434 0.394; S -2.306 -0.487 -1.058; H -2.092 0.741 1.125; H -3.397 1.358 0.092; H -3.575 -0.184 0.986; C 2.619 -1.644 0.390; S 1.022 -2.473 0.228; H 2.603 -0.548 0.183; H 3.319 -2.078 -0.338; H 3.020 -1.776 1.404"}}, {"species": "La(SMe)3⁻", "spin": "doublet", "⟨S²⟩_in_ωB97M-V": 0.75, "starts_relaxed": {"by the learned potential": 28, "by DFT": 3}, "in_ωB97X-D3(BJ)": {"parts": [{"part": "La", "count": 1, "Hirshfeld_charge_e": 0.14, "Hirshfeld_spin": 0.9}, {"part": "SMe", "count": 3, "distances_Å": {"La–S": 2.731}, "Hirshfeld_charge_e": -0.38, "Hirshfeld_spin": 0.03}], "angles_degrees": {"S–La–S": [114, 115]}, "zero_point_energy_eV": 3.158, "atoms_Å": "La 0.000 0.000 0.000; C -1.837 0.345 2.543; S -0.030 0.491 2.687; H -2.195 0.128 1.514; H -2.213 -0.471 3.179; H -2.330 1.282 2.841; C -1.250 0.646 -2.838; S -2.265 0.751 -1.333; H -0.210 0.301 -2.662; H -1.691 -0.063 -3.554; H -1.164 1.631 -3.322; C 3.127 0.370 0.361; S 2.335 0.677 -1.247; H 2.432 0.013 1.150; H 3.584 1.291 0.754; H 3.907 -0.400 0.267"}}], "run_times": ["ωB97X-D3(BJ) relaxations of a neutral species, with its vibrations, and its single points in four functionals and with spin–orbit coupling, and its ions at that structure, its Hartree–Fock orbitals and its dipole in small fields, in PySCF, 2 runs (11 to 16 atoms): 952 to 1,114 s each on 8 vCPUs (AMD EPYC, Intel Xeon).", "CCSD(T) in a quadruple-zeta basis, in PySCF, 6 runs (16 atoms): 973 to 11,885 s each on 32 vCPUs (AMD EPYC, Intel Xeon).", "search over the ions' shapes, conformers and spins, with the learned potential OrbMol-v2, 3 runs (5 to 16 atoms): 27 to 70 s each on 4 vCPUs (AMD EPYC).", "ωB97X-D3(BJ) relaxations of a cation, with its vibrations, and its single points in four functionals and with spin–orbit coupling, in PySCF, 3 runs (11 to 16 atoms): 458 to 1,651 s each on 8 vCPUs (AMD EPYC).", "ωB97X-D3(BJ) relaxations of an anion, with its vibrations, and its single points in four functionals and with spin–orbit coupling, in PySCF, 2 runs (11 to 16 atoms): 1,738 to 2,050 s each on 8 vCPUs (AMD EPYC, Intel Xeon).", "CCSD(T) in a quadruple-zeta basis, in PySCF, 8 runs (11 atoms): 241 to 3,997 s each on 16 vCPUs (AMD EPYC, Intel Xeon).", "ωB97X-D3(BJ) relaxations of an anion, with its vibrations, and its single points in four functionals and with spin–orbit coupling, in PySCF, 2 runs (5 to 11 atoms): 72 to 1,062 s each on 4 vCPUs (AMD EPYC).", "ωB97X-D3(BJ) relaxations of a neutral species, with its vibrations, and its single points in four functionals and with spin–orbit coupling, and its ions at that structure, its Hartree–Fock orbitals and its dipole in small fields, in PySCF (5 atoms): 114 s on 4 vCPUs (AMD EPYC).", "CCSD(T) in a quadruple-zeta basis, in PySCF, 3 runs (5 atoms): 12 to 41 s each on 4 vCPUs (AMD EPYC).", "ωB97X-D3(BJ) relaxations of a cation, with its vibrations, and its single points in four functionals and with spin–orbit coupling, in PySCF (5 atoms): 112 s on 4 vCPUs (AMD EPYC)."]}